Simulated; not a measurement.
{"formula": "CaNb4O11", "space_group": "P6_322", "property": "dielectric response", "method": {"name": "r²SCAN perturbation theory, at 0 K", "program": "dft", "known_error": "In our tests against measurements, in r²SCAN, electronic permittivities over 5, in transition metals' compounds, were typically 16% too high (12 crystals), and static ones over 40 were from 6 to 130% too high, the largest worst (8, mostly measured at room temperature)."}, "notes": ["The indices and the reflectance, at normal incidence, hold well below the gap and above the vibrations, and the polarisability is by Clausius and Mossotti's relation. A single permittivity is a mean over directions, and the single index and the reflectance follow from the mean electronic permittivity. The principal indices are listed lowest first, and the birefringence is their spread.", "Tensors have x along a and y in the plane of a and b, and a Born tensor is that of the atom at its site's listed position, with a row for each direction of the field. An element's sites are numbered in the structure's order.", "The listed frequencies are harmonic, at Γ and transverse, with each degenerate set given once. Stability away from Γ wasn't calculated.", "The remaining notes are on the crystal's structure and ground state.", "In a wide-gap oxide of Ti, V, Nb, Ta, Mo or W, the gap in r²SCAN is typically 0 to 15% below the measured edge of absorption, by our tests."], "caution": "Some of these results are doubtful; see the notes after them.", "structure": {"cell": {"a": 6.235, "c": 12.281}, "sites": [["Ca", "2c", "1/3", "2/3", 0.25], ["Nb", "2d", "1/3", "2/3", 0.75], ["Nb", "6g", 0.6426, 0, 0], ["O", "4f", "1/3", "2/3", 0.0345], ["O", "6g", 0.2436, 0, 0], ["O", "12i", 0.0546, 0.4368, 0.6553]], "relaxed_in": "r²SCAN", "starting_structure": "a guess, made by putting other elements into another crystal's structure, and relaxing or resizing it with learned potentials"}, "values": {"static_permittivity": 160, "electronic_permittivity": 5.51, "ionic_permittivity": 155, "refractive_index": 2.35, "principal_refractive_indices": [2.324, 2.324, 2.395], "birefringence": 0.071, "reflectance_below_the_gap": 0.162, "electronic_polarisability_Å3_per_formula_unit": 29.6, "static_permittivity_tensor": [[62.6, 0, 0], [0, 62.6, 0], [0, 0, 356]], "electronic_permittivity_tensor": [[5.4, 0, 0], [0, 5.4, 0], [0, 0, 5.74]], "born_charges_e": [{"site": "Ca", "mean": 2.55, "tensor": [[2.41, 0, 0], [0, 2.41, 0], [0, 0, 2.83]]}, {"site": "Nb1", "mean": 8.15, "tensor": [[6.69, 0, 0], [0, 6.69, 0], [0, 0, 11.07]]}, {"site": "Nb2", "mean": 7.58, "tensor": [[7.32, 0, 0], [0, 8.07, 1.86], [0, 0.63, 7.34]]}, {"site": "O1", "mean": -2.89, "tensor": [[-3.58, -0.18, 0], [0.18, -3.58, 0], [0, 0, -1.49]]}, {"site": "O2", "mean": -3.08, "tensor": [[-2.18, 0, 0], [0, -6.1, 0.1], [0, -0.08, -0.98]]}, {"site": "O3", "mean": -3.07, "tensor": [[-2.08, -0.93, -0.93], [-0.95, -2.12, -1.78], [-0.9, -1.76, -5.0]]}], "infrared_active_frequencies_cm-1": [68, 103, 121, 150, 179, 186, 195, 231, 280, 296, 318, 333, 346, 355, 373, 404, 420, 463, 514, 548, 571, 586, 634, 852], "permittivity_that_each_adds": [105, 14.4, 7.78, 7.55, 0.13, 6.29, 0.51, 1.83, 2.93, 0.09, 0.36, 1.17, 0.36, 0.08, 1.17, 1.29, 2.04, 0.48, 0.36, 0.43, 0.0, 0.15, 0.01, 0.07], "other_optical_frequencies_cm-1": [76, 119, 133, 153, 158, 192, 204, 206, 207, 214, 215, 216, 230, 253, 285, 290, 306, 313, 319, 345, 345, 386, 396, 408, 456, 461, 474, 474, 481, 530, 538, 577, 608, 645, 824, 858, 874, 883], "highest_polar_longitudinal_frequency_cm-1": 883}, "ground_state": {"method": "r²SCAN", "program": "dft", "energy_above_hull_meV_per_atom": 2, "magnetic_order": "none"}, "notes_on_the_results": {"notes": ["Of the 155 that the ions add to the mean permittivity, 105 comes from the vibration at 68 cm⁻¹ (kinetic energy 57% Nb and 34% O) and 14.4 from that at 103 cm⁻¹ (81% Nb and 11% O). The polar vibrations' mean frequency, weighted by what each adds and taken over inverse squares, is 78 cm⁻¹.", "The lowest optical vibration's kinetic energy is 57% Nb and 34% O, and the highest one's 91% O.", "In this method a strain lowers the structure's energy, so it is mechanically unstable, and these values are for it undistorted."]}, "run_times": {"this_property": ["r²SCAN DFPT Γ-point phonons, permittivity and Born charges with their ground state (32 atoms, 32 k-points, further k-points of its own for the field's response): 65 s on 16 vCPUs (AMD EPYC).", "r²SCAN DFPT Γ-point phonons with their ground state (32 atoms, 108 k-points): 3.1 min on 16 vCPUs (AMD EPYC).", "Together these used 67 vCPU-minutes."]}}